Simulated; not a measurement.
{"formula": "CaRhSn", "space_group": "P-62m", "property": "optical response and colour of a metal", "method": {"name": "r²SCAN", "program": "dft", "known_error": "In our tests on 21 metals, its reflectance near 633 nm missed the measured one by 4 percentage points in the median, but by 19 to 28 in copper, TiN and AuAl₂, and in an earlier test by 38 in VN."}, "notes": ["The spectrum is that of independent particles, without local fields or spin–orbit coupling. The free electrons' damping isn't calculated, but taken as 0.1 eV. The transitions between bands are smeared by 0.1 eV, and their lifetimes, which would smooth peaks and dips, are left out.", "A reflectance is a flat surface's at normal incidence, and the colour is that of its mirror reflection in daylight. They and ε are means over polarisations. The film is free-standing and has that mean ε, and the sunlight is AM1.5G. The sphere is far smaller than the wavelength, and a value for a range is a mean over photon energy.", "The lowest plasmon is taken as the first energy at which ε₁ rises through zero with an ε₂ under 2, or under 5 if that zero is sharp. The strongest peak of energy loss can lie far higher. Over 8 eV ε₁ often grazes zero, so the plasmon can be many eV wide, and another zero could have counted. Its energy hasn't been tested against measurement."], "caution": "The crystal's structure or ground state is in some doubt; see the notes after the results.", "values": {"unscreened_plasma_energy_of_free_electrons_eV": 3.35, "least_unscreened_plasma_energy_over_polarisations_eV": 2.45, "polarisation_of_plasmon_and_onset": "across c", "lowest_plasmon_eV": 12.93, "interband_onset_eV": null, "reflectance_percent": {"450 nm": 53, "550 nm": 56, "633 nm": 63, "650 nm": 63}, "permittivity_at_633_nm": {"ε1": -5.4, "ε2": 19}, "interband_ε2": {"0.5 eV": 90, "0.75 eV": 44, "1 eV": 37, "1.25 eV": 27, "1.5 eV": 18, "2 eV": 18, "3 eV": 8.9, "5 eV": 5.0}, "plasmonic_quality_−ε1/ε2_at_633_nm": 0.28, "colour_CIELAB": {"L*": 80, "a*": 3, "b*": 5, "C*": 6}, "sunlight_absorbed_by_an_opaque_piece_percent": 39, "daylight_through_a_10_nm_film_percent": 29, "width_of_hyperbolic_range_eV": 0.0, "absorption_of_a_small_sphere_in_water_um2_per_um3": {"400 to 700 nm": 22, "700 to 1350 nm": 4.8}, "mean_interband_ε2_from_800_to_2500_nm": 38}, "structure": {"cell": {"a": 7.187, "c": 4.309}, "sites": [["Ca", "3f", 0.411, 0, 0], ["Rh", "1a", 0, 0, 0], ["Rh", "2d", "1/3", "2/3", 0.5], ["Sn", "3g", 0.7484, 0, 0.5]], "relaxed_in": "r²SCAN", "starting_structure": "a calculated one from the Alexandria database"}, "ground_state": {"method": "r²SCAN", "program": "dft", "energy_above_hull_meV_per_atom": 72, "magnetic_order": "none"}, "notes_on_the_results": {"notes": ["The free electrons' plasma energy is 3.35 eV (3.7 across c and 2.4 along c). The plasmon is given for light polarised across c, where the crystal conducts best. That polarisation's ε₁ first rises through zero at 0.27 eV, but with an ε₂ of 196 that is too damped to count as a plasmon. The lowest zero that is sharp, or has little loss, is the plasmon at 12.93 eV.", "Up to 8 eV, the mean ε₂ of the transitions between bands has a local peak of 6.7 at 5.5 eV. For light polarised across c, the ε₂ of the transitions between bands is already over 1 at 0.3 eV, the lowest energy that is looked at, so no onset is given. A clear window, in which it stays under 1 just above the plasmon, is looked for only where the plasmon lies under 5 eV.", "At 633 nm, by axis, ε is −10 + 14i across c and 4.3 + 29i along c. Depending on the polarisation, it reflects 66% across c and 58% along c, a contrast of 8 points.", "Between 0.5 and 5 eV, a small sphere of it in water absorbs with its most prominent peak at 4.96 eV, where its cross-section for each volume is 77 μm² per μm³ and ε is −0.97 + 5.1i for the polarisation that absorbs most. The sphere's plasmon needs ε₁ near −3.5 and a small ε₂.", "From 1.00 eV to 2.02 eV, ε₁ is negative for one polarisation and positive for another, and that is the widest of several such stretches. But to count as hyperbolic it has to be larger in size than ε₂ in both, and no such range is 0.05 eV wide. Within that stretch it comes nearest at 1.52 eV, where ε is −15 + 18i across c and 14 + 17i along c.", "The remaining notes are on the crystal's structure and ground state.", "The crystal lies 72 meV per atom above another structure of this formula, one from OQMD in space group Pnma."]}, "run_times": {"this_property": ["r²SCAN single point with independent-particle optics (9 atoms, 360 k-points, 148 bands, k·p interpolation between the k-points): 1.9 min on 4 vCPUs (Intel Xeon)."]}}